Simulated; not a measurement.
{"formula": "Ba2ZrS4", "space_group": "I4/mmm", "property": "relaxed structure and ground state", "method": {"name": "BEEF-vdW", "program": "VASP 6.6.1", "in_general": "The crystal is relaxed with density functional theory in VASP, a plane-wave PAW code, using BEEF-vdW, a nonlocal van der Waals functional that was trained on molecules, solids and surfaces, with spin. DFT starts from a learned potential's guess (PET-MAD or PET-OMat) where that lies near the starting structure, and from the starting structure too where the guess goes far. A few collinear magnetic orders are tried wherever a moment survives, and the relaxation keeps the starting symmetry unless such an order lowers it. All this is at 0 K, for perfectly ordered crystals, without zero-point energy, spin–orbit coupling or a Hubbard U. VASP gives the energies, forces and stresses, and our own optimiser moves the atoms and the cell, with the stress corrected for the finite cutoff."}, "values": {"volume_Å3_per_atom": 28.45, "density_g_per_cm3": 4.12, "formation_energy_eV_per_atom": -2.002, "band_gap_eV": 0.75, "least_direct_gap_eV": 0.91, "magnetic_order": "none"}, "structure": {"cell": {"a": 5.003, "c": 15.915}, "sites": [["Ba", "4e", 0, 0, 0.3581], ["Zr", "2a", 0, 0, 0], ["S", "4c", 0, 0.5, 0], ["S", "4e", 0, 0, 0.163]], "relaxed_in": "BEEF-vdW", "starting_structure": "a calculated one from the Materials Project", "before_relaxation": {"space_group": "I4/mmm", "cell": {"a": 4.989, "c": 15.881}, "sites": [["Ba", "4e", 0, 0, 0.3582], ["Zr", "2a", 0, 0, 0], ["S", "4c", 0, 0.5, 0], ["S", "4e", 0, 0, 0.1627]]}}, "notes_on_the_results": {"notes": ["Relaxed Ba₂ZrS₄: space group I4/mmm, 7 atoms in the primitive cell, 28.45 Å³ per atom, 4.12 g/cm³", "Neighbours: Ba has 9 S (1 at 3.10, 4 at 3.37 and 4 at 3.55 Å). Zr has 6 S (4 at 2.50 and 2 at 2.59 Å) [ZrS₆ octahedron]. S1 has 2 Zr at 2.50 Å (180° apart) and 4 Ba at 3.37 Å. S2 has 1 Zr at 2.59 Å and 5 Ba (1 at 3.10 and 4 at 3.55 Å).", "Formation energy: −2.002 eV per atom, from bcc Ba (space group Im-3m), hcp Zr (space group P6_3/mmc) and orthorhombic S₈ (space group Fddd).", "Magnetism: no moments survive from a start with parallel spins.", "Band gap (BEEF-vdW): 0.75 eV, indirect, from the zone-boundary point k = (0.5, 0.5, 0) to Γ. The least direct gap is 0.91 eV, at Γ. Here k is in the reciprocal axes of the conventional cell."]}, "run_times": {"this_calculation": ["VASP, BEEF-vdW single point, 3 runs (7 atoms): from 41 s (32 k-points, spin-polarised, light settings) to 71 s (144 k-points) on 16 vCPUs (AMD EPYC), summing to 2.7 min.", "The learned potential PET-OMat, finite-difference Hessian to precondition DFT's relaxation (7 atoms): 7 s on 4 vCPUs (Intel Xeon).", "VASP, BEEF-vdW relaxation (7 atoms, 75 k-points, 3 steps): 1.8 min on 16 vCPUs (AMD EPYC).", "VASP, BEEF-vdW single point with band energies (7 atoms, 100 k-points, bands at 73 k-points): 83 s on 16 vCPUs (AMD EPYC).", "Together these used 94 vCPU-minutes."]}}